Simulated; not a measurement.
{"formula": "VMn3Ir4", "space_group": "Pmmm", "property": "orbital make-up of the electronic states", "method": {"name": "r²SCAN, with Löwdin's projections of the states", "program": "our DFT code", "known_error": "In our tests on 61 crystals, our DFT code and VASP agreed within 0.05 eV on a centre and 1 point on a share nine times in ten, but another choice of orbitals often changes a share by 10 to 60% of itself, and typically moves a centre by 0.1 eV, or by 0.3 for an early metal's d and 0.7 for a metal's p."}, "notes": ["Our DFT code projects the states on free atoms' orbitals, made orthogonal by Löwdin's method, and our own script averages over energy, so counts and shares are approximate.", "A shell's centre is the mean energy of the middle 80% of its filled states, over all its element's atoms, and its marks are the means around their 10% and 90% points. Its count includes its share of the bonds, so a formally empty shell has one too.", "Energies are from the Fermi level, and states are counted down to −12 eV, or −17 for V 3d. A shell may have gaps between its marks, so its centre is a mean and needn't be a level. Weight in a distant band can pull a mark far out, and the centre too.", "Densities of states are of both spins, and are converged to about 5%, except beside narrow peaks and in dips. Those at the Fermi level are averaged over about 0.1 eV, so beside a steep edge they take in its tail.", "The rest of the states lies in shells that aren't named, such as most elements' outer s, or in no orbital, as between the atoms. Most metals' empty p shells aren't projected on, so their neighbours' counts and shares take in part of that weight.", "These states are calculated without spin–orbit coupling, which would split Ir 5d.", "The remaining notes are on the crystal's structure and ground state.", "r²SCAN can give a metal moments that are too large, or that the real one lacks, and can choose the wrong order.", "r²SCAN's large moments on Mn made several metals' volumes over 5% too large in our tests."], "values": {"filled_shells": {"V 3d": {"electrons_per_atom": 3.8, "centre_eV": -2.79, "lower_mark_eV": -5.5, "upper_mark_eV": -0.6}, "Mn 3d": {"electrons_per_atom": 5.6, "centre_eV": -3.17, "lower_mark_eV": -5.4, "upper_mark_eV": -1.2}, "Ir 5d": {"electrons_per_atom": 8.0, "centre_eV": -3.48, "lower_mark_eV": -5.7, "upper_mark_eV": -1.1}}, "states_at_the_fermi_level_per_eV_per_atom": 0.52, "mean_states_per_eV_per_atom_in_ranges_from_the_fermi_level": {"−1.5 to 0 eV": 0.78, "−0.3 to 0 eV": 0.49, "0 to 0.3 eV": 0.53, "0 to 1.5 eV": 0.93}, "shares_at_the_fermi_level_percent": {"Ir 5d": 46, "Mn 3d": 23, "V 3d": 21, "the rest": 10}, "states_at_the_fermi_level_per_eV_per_atom_of_its_element": {"V 3d": 0.89, "Mn 3d": 0.32, "Ir 5d": 0.49}}, "structure": {"cell": {"a": 3.548, "b": 3.925, "c": 7.852}, "sites": [["V", "1a", 0, 0, 0], ["Mn", "1c", 0, 0, 0.5], ["Mn", "2r", 0, 0.5, 0.2549], ["Ir", "1f", 0.5, 0.5, 0], ["Ir", "1h", 0.5, 0.5, 0.5], ["Ir", "2s", 0.5, 0, 0.2452]], "relaxed_in": "r²SCAN", "starting_structure": "a calculated one from the Alexandria database"}, "ground_state": {"method": "r²SCAN", "program": "our DFT code", "energy_above_hull_meV_per_atom": 12, "magnetic_order": "antiferromagnetic"}, "notes_on_the_results": {"notes": ["Within 1.5 eV of the Fermi level the density of states, per eV and atom and averaged over about 0.1 eV, is highest (1.20) at +1.05 eV. Within 1.5 eV of the Fermi level it is lowest (0.49) at −0.20 eV."]}, "run_times": {"this_property": ["Our DFT code, r²SCAN single point with density of states (16 atoms, 270 k-points, 1,615-point k-mesh for the density of states, spin-polarised): 90 s on 16 vCPUs (AMD EPYC)."]}}